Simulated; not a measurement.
{"formula": "Fe3Sb4O6F6", "space_group": "R3m", "property": "surface energy and band edges", "of": {"face": "(2 1 -3 1)", "terminations": ["half a plane of Fe2O2, with 2 Sb at 0.61 Å beneath it as cut", "Sb, with half a plane of Fe2O2 at 0.46 Å and O2F2 at 1.30 Å beneath it as cut"]}, "method": {"name": "r²SCAN+U (U = 2.5 eV on Fe) on a slab", "program": "dft"}, "notes": ["Those differ slightly, which adds to the error of any difference between the runs, and can by itself fail a check.", "The cut isn't flat, but goes round some atoms.", "The cut breaks 4.8 Fe–F (2.07 to 2.08 Å) and 4.8 Fe–O (2.09 to 2.13 Å) bonds per nm², for the two new faces together.", "The slab's two sides differ, so its energy and stress are their means, and any pair of numbers is in the order of the terminations.", "In the slab, the orbitals that have a U started from the crystal's own filling. The free atoms were slightly shaken. The outer ions' other fillings weren't searched, and one may lie lower.", "The slab is bare and stoichiometric. A learned potential (PET-OMat) chose its cut and starting positions, from which r²SCAN+U relaxed it, with its middle held.", "The values leave out spin–orbit coupling.", "The remaining notes are on the crystal's structure and ground state.", "In our tests on oxides, the gap in r²SCAN with a U missed measured ones by 0.5 eV on average, and was about as often too wide as too narrow.", "r²SCAN+U can choose the wrong magnetic order, or give one to a crystal that really has none.", "With a U, an order of the d orbitals can distort a crystal far more than it really does."], "caution": "Some of these results are doubtful; see the notes after them.", "values": {"mean_surface_energy_J_per_m2": null, "ionisation_energy_eV": null, "electron_affinity_eV": null}, "structure": {"cell": {"a": 11.791, "c": 7.104}, "sites": [["Fe", "9b", 0.1654, 0.8346, 0], ["Sb", "3a", 0, 0, 0.9845], ["Sb", "9b", 0.1043, 0.8957, 0.5598], ["O", "9b", 0.0813, 0.9187, 0.8322], ["O", "9b", 0.2519, 0.7481, 0.1675], ["F", "18c", 0.001, 0.2546, 0.1714]], "relaxed_in": "r²SCAN+U (U = 2.5 eV on Fe)", "starting_structure": "a calculated one from the Open Quantum Materials Database", "slab": {"atoms": 114, "thickness_A": 10.2, "surface_cell": {"a": 11.66, "b": 14.42, "gamma": 89.5}}}, "ground_state": {"method": "r²SCAN+U", "program": "dft", "energy_above_hull_meV_per_atom": 7, "magnetic_order": "antiferromagnetic"}, "notes_on_the_results": {"notes": ["The slab, or the cell that it's set against, may not have kept the crystal's state of spins and orbitals. So its figures are unreliable, and none is given as a value.", "The remaining notes are on the crystal's structure and ground state.", "The crystal's relaxation began in space group I-43m with 19 atoms in the primitive cell, and didn't keep that symmetry."], "on_the_method": {"known_error": "None applies, since it gives no value."}}, "run_times": {"this_property": ["The learned potential PET-OMat, first guess at the structure, which DFT may not use (38 atoms): 13 s on 4 vCPUs (AMD EPYC).", "The learned potential PET-OMat, screening and relaxations of candidate slabs, 7 runs: from 10 s (at most 96 atoms) to 14 min (at most 200 atoms, 9 faces) on 16 vCPUs, summing to 33 min.", "r²SCAN+U single point, 12 runs (spin-polarised): from 16 s (38 atoms, 3×3×3 k-mesh) to 37 min (190 atoms, 4 k-points, cell with vacuum) on 16 vCPUs, summing to 77 min.", "r²SCAN+U single point (190 atoms, 20 k-points, spin-polarised, cell with vacuum): 77 min on 32 vCPUs (Intel Xeon).", "r²SCAN+U relaxation in a fixed cell, 7 runs (spin-polarised): from 5.2 min (38 atoms, 32 k-points, 18 steps) to 40 min (114 atoms, 4 k-points, cell with vacuum, 11 steps) on 16 vCPUs, summing to 1.9 h.", "r²SCAN+U single point, 2 runs (190 atoms, 4 k-points, spin-polarised, cell with vacuum): 39 min to 5.1 h each on 32 vCPUs.", "r²SCAN+U single point, with its SCF unconverged (190 atoms, 4 k-points, spin-polarised, cell with vacuum): 33 min on 32 vCPUs (AMD EPYC).", "r²SCAN+U single point, out of memory, 2 runs (190 atoms, spin-polarised, cell with vacuum): 16 s (20 k-points) and 34 s (4 k-points) on 32 vCPUs (Intel Xeon).", "r²SCAN+U single point with band energies (38 atoms, 3×3×3 k-mesh, bands at 1 k-point, spin-polarised): 16 s on 16 vCPUs (Intel Xeon).", "HSE06 single point (38 atoms, 3×3×3 k-mesh, spin-polarised): 1.9 min on 16 vCPUs (AMD EPYC).", "PBEsol+U single point, 2 runs (38 atoms, 4 k-points, spin-polarised): 11 to 13 s each on 4 vCPUs (AMD EPYC).", "PBEsol+U search for the lowest filling of the orbitals (38 atoms, 4 k-points, spin-polarised, light settings): 2.4 min on 4 vCPUs (AMD EPYC).", "HSE06 single point (38 atoms, 3×3×3 k-mesh, spin-polarised): 3.9 min on 32 vCPUs (AMD EPYC).", "Together these used 306 vCPU-hours.", "These runs were for 6 cuts of its faces together."]}}